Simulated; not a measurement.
{"material": "amorphous SiO₂/largely crystalline HfO₂ with an oxide layer of 50% Ge and 50% Rb, at 3.6×10¹⁴ cations/cm²", "family": "thinner and thicker dipole layers between amorphous silica and largely crystalline hafnia", "design": {"dopant": "Rb", "codopant": "Ge", "share": 50, "cations": 4}, "added_cations_1e14_per_cm2": {"Ge": 1.81, "Rb": 1.81}, "method": "Learned potentials made this structure. NEP89 quenched the two films, and PET-MAD relaxed them, and then, with every mass set to 25 u, melted the middle of the stack at 5000 K, held it at 3200 K for 4.5 ps, cooled it to 1400 K in 9 ps and then to 100 K, and relaxed it. r²SCAN at 500 eV (PAW, Γ point, dipole correction) then relaxed it for up to 12 steps, towards 0.12 eV/Å. Atoms tagged 0 stayed where the potentials put them, and those tagged 2 moved as one body. The undoped stacks' and crystalline oxides' values were calculated beforehand in the DFT code, with the same PAW files. A threshold shift is the vacuum step of a blank, which is the same stack with a layer of HfO₂, less this stack's. The blank's layer has as many cations as this one. What HSE06 adds to the blank is taken from a blank with eight. No cell was tested for whether bonds still join the silica to the hafnia.", "check_against_measurements": "At this dose the method failed its check. With La, Al and Y, mean shifts from the blank were 0.165 V off, where predicting no shift gives 0.166, though the three came out in the measured order. From the stack with no layer, which wasn't the check's zero, they were 0.05 V off. The measured values were interpolated or scaled from other doses, and the other elements and quantities are unchecked at this one. No measured shift was compared for Ge. No measured shift was compared for Rb.", "limits": "There is no silicon channel, gate metal or fixed charge, and the layer was put at the interface by hand. The potentials have no explicit long-range electrostatics. PET-MAD's energies favour large dipoles more than r²SCAN's do, so it probably exaggerates differences between layers. The slab's free faces can set its gap. The melt's height is fixed by an assumed volume for each oxide, which the added thickness mostly repeats.", "note": "This is one small glass. Its step scatters from glass to glass by 0.6 to 1.2 V, depending on the layer, so only the mean of many is a prediction. A state's shares are as the DFT code divides it among the atoms, and another division would give other shares.", "zero_of_the_shifts": "The blank only adds HfO₂ to HfO₂, which should shift nothing, yet its vacuum step lies 0.21 ± 0.05 V from that of the stack with no layer, for an unknown cause. So the zero of these shifts is unsure by about that much, and those from the blank were mostly more negative than the measured ones.", "threshold_shift_of_all_cells_V": {"mean": -0.811, "standard_error": 0.086, "cells": 125, "mean_from_the_stack_with_no_layer": -0.596}, "r2SCAN": {"vacuum_step_hafnia_less_silica_eV": 1.014, "slab_gap_eV": 2.709, "highest_filled_state_shares": {"O": 0.95, "Si": 0.01, "Hf": 0.04, "Ge": 0.0, "Rb": 0.0}, "lowest_empty_state_shares": {"O": 0.62, "Si": 0.29, "Hf": 0.0, "Ge": 0.08, "Rb": 0.01}, "threshold_shift_V": -1.674, "largest_force_left_eV_per_angstrom": 0.12, "dopants": {"Ge": {"effective_coordination_number": 4.27, "oxygen_bond_angstrom": 1.78, "share_of_its_oxygens_on_Si": 0.78, "share_of_its_oxygens_on_Hf": 0.33}, "Rb": {"effective_coordination_number": 6.99, "oxygen_bond_angstrom": 2.988, "share_of_its_oxygens_on_Si": 0.87, "share_of_its_oxygens_on_Hf": 0.33}}, "Si_O_Si_bridges": 39, "oxygens_on_one_Si": 17, "O_O_bonds": 0}, "structure_from_the_learned_potentials": {"cell_angstrom": [10.5, 10.5, 28.0], "elements": "O O Si O O Si O O O O Si Si O Si O O Si Si Si O Si O O O Si Si O O O O Si Si O O O O Si O O O O O Si O Si Si O Si O O O O Si O O O O O O O O Si O Si Si Si O O Si O O O O O Hf O O O O O O Hf Hf Hf Hf O Hf Hf O O O O O O O Hf O Hf O O O O O O Hf O Hf Hf O O Hf O Hf O O O O O Hf Hf Hf O O Hf O O O Hf O O O Hf Hf O O Hf O O O O Hf Hf O O Ge O O Ge Rb O Rb O O", "tags": "100111001101111001110010100101000110100000010100001100010110011111110101211221212111122111112222212112211222112221221111111122221112212212112222111111111", "positions_angstrom": [[0.3, 5.651, 14.832], [4.109, 6.675, 7.508], [1.584, 4.051, 8.031], [7.888, 8.759, 12.7], [6.184, 7.191, 11.122], [1.695, 2.833, 14.137], [2.352, 7.379, 5.755], [8.678, 5.124, 7.648], [4.837, 1.854, 12.333], [8.818, 3.195, 9.642], [1.629, 8.667, 6.475], [0.683, 6.435, 13.499], [0.552, 9.162, 10.485], [1.399, 9.594, 9.308], [5.814, 9.852, 11.721], [1.655, 8.47, 8.101], [7.398, 9.168, 8.564], [4.56, 0.24, 12.202], [6.881, 8.687, 11.466], [0.931, 5.646, 12.063], [3.836, 0.393, 6.333], [2.869, 3.189, 7.563], [5.146, 4.515, 11.224], [0.127, 3.354, 7.867], [2.834, 7.705, 15.057], [7.943, 5.652, 6.284], [7.91, 9.407, 5.464], [9.909, 7.373, 13.147], [6.96, 10.434, 7.644], [4.21, 10.185, 13.66], [5.672, 6.67, 7.928], [6.789, 10.482, 6.023], [5.194, 10.15, 5.783], [1.911, 0.616, 9.143], [0.336, 2.72, 14.968], [5.534, 3.272, 6.689], [8.706, 8.096, 14.004], [0.074, 8.82, 5.987], [6.182, 8.06, 8.623], [6.534, 6.389, 6.596], [7.602, 4.289, 5.412], [2.514, 9.981, 6.081], [3.943, 3.288, 6.334], [3.628, 0.086, 10.822], [9.007, 8.393, 6.19], [4.279, 3.977, 15.29], [3.984, 0.674, 7.938], [2.973, 6.073, 6.502], [8.116, 2.613, 7.315], [3.692, 1.853, 5.579], [9.589, 3.616, 11.927], [1.502, 4.194, 9.752], [9.042, 3.619, 8.162], [3.614, 4.779, 5.679], [7.008, 1.477, 5.379], [2.19, 9.23, 15.301], [8.846, 6.849, 5.637], [1.42, 4.09, 16.922], [4.428, 7.76, 14.89], [8.65, 8.45, 7.788], [5.913, 5.393, 8.896], [3.533, 1.007, 9.464], [6.957, 2.686, 11.309], [8.241, 3.649, 11.05], [5.308, 2.875, 11.171], [6.157, 5.641, 10.566], [7.608, 7.077, 14.624], [4.433, 2.337, 9.86], [7.038, 2.917, 6.149], [7.729, 9.252, 10.136], [1.665, 5.462, 7.253], [2.419, 1.402, 14.245], [0.435, 5.942, 22.615], [4.619, 7.636, 17.364], [2.667, 4.222, 18.499], [8.075, 7.683, 20.606], [5.355, 0.688, 20.801], [9.789, 7.607, 17.099], [8.12, 2.431, 22.561], [7.029, 8.404, 16.779], [0.43, 2.442, 22.62], [5.487, 9.425, 17.625], [6.014, 6.81, 15.842], [0.304, 5.807, 16.826], [2.858, 7.5, 18.409], [0.428, 9.444, 22.621], [6.827, 4.182, 22.188], [8.145, 7.726, 18.373], [2.203, 6.961, 16.385], [6.475, 0.633, 17.033], [6.814, 9.465, 19.047], [9.361, 4.249, 16.961], [8.075, 4.18, 20.603], [8.12, 9.428, 22.567], [5.354, 4.187, 20.798], [1.577, 7.693, 22.192], [0.105, 0.69, 20.804], [2.456, 0.543, 18.452], [2.825, 7.699, 20.605], [4.008, 2.213, 18.875], [9.384, 9.214, 14.976], [8.075, 0.679, 20.608], [5.354, 7.691, 20.8], [9.257, 2.436, 18.921], [5.2, 2.219, 17.237], [0.103, 7.692, 20.805], [4.239, 2.438, 21.087], [6.826, 7.683, 22.191], [5.116, 2.571, 15.243], [3.903, 0.413, 16.694], [1.575, 0.692, 22.195], [8.124, 5.927, 22.561], [9.49, 2.437, 21.09], [6.782, 2.792, 18.269], [5.678, 2.436, 22.615], [2.871, 9.444, 22.566], [2.098, 7.194, 13.708], [1.222, 0.739, 16.791], [8.041, 4.386, 18.434], [10.387, 9.611, 16.811], [0.136, 2.499, 17.102], [4.052, 3.992, 16.948], [1.49, 2.364, 18.702], [7.98, 0.774, 18.464], [2.826, 4.19, 20.602], [2.876, 5.942, 22.556], [2.873, 2.446, 22.564], [9.492, 5.936, 21.089], [9.179, 5.99, 19.035], [9.298, 9.572, 18.708], [5.263, 5.177, 14.951], [9.488, 9.439, 21.093], [6.824, 0.682, 22.192], [3.941, 9.536, 18.996], [5.682, 5.936, 22.612], [4.243, 5.939, 21.084], [7.008, 5.941, 17.607], [0.104, 4.187, 20.804], [3.934, 5.82, 19.049], [1.52, 9.19, 18.201], [1.58, 4.19, 22.19], [4.238, 9.44, 21.091], [5.677, 9.436, 22.619], [2.826, 0.696, 20.609], [0.809, 4.041, 11.43], [1.465, 5.967, 18.572], [9.213, 0.848, 16.846], [3.184, 0.135, 15.046], [8.026, 1.291, 14.336], [2.848, 3.948, 14.521], [9.776, 6.95, 10.197], [7.673, 5.163, 10.924], [1.618, 2.935, 12.463]]}, "structure_after_r2SCAN": {"cell_angstrom": [10.5, 10.5, 28.0], "elements": "O O Si O O Si O O O O Si Si O Si O O Si Si Si O Si O O O Si Si O O O O Si Si O O O O Si O O O O O Si O Si Si O Si O O O O Si O O O O O O O O Si O Si Si Si O O Si O O O O O Hf O O O O O O Hf Hf Hf Hf O Hf Hf O O O O O O O Hf O Hf O O O O O O Hf O Hf Hf O O Hf O Hf O O O O O Hf Hf Hf O O Hf O O O Hf O O O Hf Hf O O Hf O O O O Hf Hf O O Ge O O Ge Rb O Rb O O", "tags": "100111001101111001110010100101000110100000010100001100010110011111110101211221212111122111112222212112211222112221221111111122221112212212112222111111111", "positions_angstrom": [[0.423, 5.369, 14.546], [4.109, 6.675, 7.508], [1.584, 4.051, 8.031], [7.97, 8.609, 12.602], [6.194, 7.129, 11.08], [1.893, 2.391, 13.717], [2.352, 7.379, 5.755], [8.678, 5.124, 7.648], [4.844, 1.719, 12.272], [8.848, 3.212, 9.64], [1.629, 8.667, 6.475], [0.8, 6.194, 13.25], [0.404, 9.178, 10.414], [1.348, 9.59, 9.308], [5.88, 9.797, 11.65], [1.655, 8.47, 8.101], [7.398, 9.168, 8.564], [4.58, 0.097, 12.197], [6.911, 8.611, 11.419], [0.976, 5.424, 11.813], [3.836, 0.393, 6.333], [2.869, 3.189, 7.563], [5.154, 4.427, 11.2], [0.127, 3.354, 7.867], [3.061, 7.292, 14.717], [7.943, 5.652, 6.284], [7.91, 9.407, 5.464], [10.069, 7.17, 12.846], [6.96, 10.434, 7.644], [4.339, 9.914, 13.619], [5.672, 6.67, 7.928], [6.789, 10.482, 6.023], [5.194, 10.15, 5.783], [1.908, 0.591, 9.156], [0.569, 2.366, 14.597], [5.534, 3.272, 6.689], [8.854, 7.788, 13.753], [0.074, 8.82, 5.987], [6.182, 8.06, 8.623], [6.534, 6.389, 6.596], [7.602, 4.289, 5.412], [2.514, 9.981, 6.081], [3.943, 3.288, 6.334], [3.668, -0.047, 10.773], [9.007, 8.393, 6.19], [4.582, 3.509, 14.868], [3.984, 0.674, 7.938], [2.973, 6.073, 6.502], [8.116, 2.613, 7.315], [3.692, 1.853, 5.579], [9.597, 3.441, 11.919], [1.545, 4.114, 9.68], [9.042, 3.619, 8.162], [3.614, 4.779, 5.679], [7.008, 1.477, 5.379], [2.317, 8.763, 15.031], [8.846, 6.849, 5.637], [1.714, 3.707, 16.543], [4.644, 7.304, 14.486], [8.65, 8.45, 7.788], [5.913, 5.393, 8.896], [3.533, 0.941, 9.481], [6.95, 2.588, 11.224], [8.234, 3.568, 11.069], [5.299, 2.783, 11.156], [6.161, 5.569, 10.578], [7.825, 6.645, 14.238], [4.399, 2.287, 9.847], [7.038, 2.917, 6.149], [7.77, 9.22, 10.112], [1.665, 5.462, 7.253], [2.449, 0.878, 13.634], [0.768, 5.501, 22.185], [4.916, 7.217, 16.943], [2.999, 3.804, 18.089], [8.408, 7.242, 20.176], [5.688, 0.247, 20.372], [10.089, 7.223, 16.706], [8.453, 1.99, 22.131], [7.3, 7.943, 16.354], [0.763, 2.001, 22.19], [5.798, 9.016, 17.185], [6.233, 6.345, 15.465], [0.543, 5.389, 16.567], [3.18, 7.068, 18.015], [0.761, 9.004, 22.192], [7.16, 3.742, 21.758], [8.424, 7.306, 17.952], [2.489, 6.495, 16.038], [6.826, 0.199, 16.611], [7.126, 9.02, 18.61], [9.648, 3.785, 16.564], [8.408, 3.74, 20.173], [8.452, 8.987, 22.137], [5.687, 3.747, 20.368], [1.91, 7.252, 21.762], [0.438, 0.249, 20.374], [2.819, 0.141, 18.089], [3.158, 7.258, 20.176], [4.329, 1.825, 18.473], [9.57, 8.866, 14.722], [8.408, 0.239, 20.178], [5.687, 7.25, 20.37], [9.566, 2.016, 18.508], [5.519, 1.771, 16.825], [0.436, 7.252, 20.376], [4.572, 1.997, 20.657], [7.159, 7.242, 21.761], [5.491, 2.152, 14.855], [4.192, 0.04, 16.365], [1.908, 0.252, 21.766], [8.457, 5.486, 22.131], [9.824, 1.996, 20.66], [7.1, 2.336, 17.857], [6.011, 1.995, 22.185], [3.204, 9.003, 22.136], [2.271, 6.85, 13.372], [1.711, 0.375, 16.192], [8.327, 3.938, 18.036], [10.743, 9.16, 16.426], [0.44, 2.113, 16.698], [4.352, 3.544, 16.515], [1.784, 1.894, 18.262], [8.318, 0.34, 18.055], [3.159, 3.75, 20.172], [3.209, 5.502, 22.126], [3.206, 2.005, 22.134], [9.826, 5.496, 20.659], [9.522, 5.55, 18.556], [9.61, 9.128, 18.301], [5.514, 4.735, 14.478], [9.822, 8.999, 20.663], [7.157, 0.242, 21.763], [4.278, 9.099, 18.578], [6.015, 5.495, 22.182], [4.576, 5.498, 20.654], [7.285, 5.479, 17.19], [0.438, 3.746, 20.374], [4.263, 5.384, 18.597], [1.844, 8.839, 17.81], [1.913, 3.749, 21.76], [4.571, 8.999, 20.661], [6.01, 8.995, 22.189], [3.158, 0.256, 20.179], [0.788, 3.819, 11.29], [1.778, 5.551, 18.24], [9.646, 0.419, 16.495], [3.079, -0.158, 14.892], [8.332, 0.92, 13.988], [3.141, 3.386, 14.118], [9.822, 6.853, 10.078], [7.678, 5.086, 10.943], [1.714, 2.627, 12.076]]}, "run_times": ["melt and quench of 2 cells with the learned potential PET-MAD, 64 runs (153 atoms): 1,929 to 5,661 s each on 4 vCPUs (AMD EPYC, Intel Xeon).", "r²SCAN relaxation, 128 runs (153 atoms): 96 to 841 s each on 16 vCPUs (AMD EPYC, Intel Xeon).", "HSE06 single point, 4 runs (153 atoms): 446 to 728 s each on 16 vCPUs (AMD EPYC, Intel Xeon)."]}